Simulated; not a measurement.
{"formula": "KF·2H2O", "space_group": "Pmc2_1", "property": "point defect", "of": {"defect": "interstitial F"}, "method": {"name": "HSE06 supercell at one k-point, with the atoms held where r²SCAN+rVV10 left them after a search in PBEsol, and corrected for its size", "program": "VASP 6.6.1, with our DFT code for the band gap and the permittivities, and pydefect 0.10.1 for the correction"}, "notes": ["Charges from +1 to −1 were calculated, in a supercell of 64 atoms whose images lie 9.6 Å apart. There, at one mean-value k-point, away from Γ, VASP relaxed ten defect structures with PBEsol, and then, with r²SCAN+rVV10, the best at each charge that the defect held. A relaxation stops, often at its first step in the second functional, once it is predicted to gain under 4 meV more in the first or 8 meV in the second, and that gain is counted. One that runs out of steps may have up to 50 meV left. The size correction (after Kumagai and Oba) uses a static permittivity of 3.7 to 4.6 by axis.", "Each charge's spin was chosen at a k-point that splits degenerate levels, and in PBEsol unless another came close there, so a higher one may be the true one. Only its likeliest places were calculated, so a lower one may have been missed. Only the nearest neighbours are listed, so longer bonds may be left out.", "The remaining notes are on the crystal's structure and ground state.", "The gap in r²SCAN+rVV10 is typically 20 to 30% too narrow, by our tests."], "caution": "Some of these results are doubtful; see the notes after them.", "structure": {"cell": {"a": 4.054, "b": 5.099, "c": 8.654}, "sites": [["K", "2a", 0, 0.1093, 0], ["O", "2a", 0, 0.3009, 0.2903], ["O", "2b", 0.5, 0.2068, 0.6048], ["H", "2b", 0.5, 0.2739, 0.7106], ["H", "2b", 0.5, 0.3621, 0.5386], ["H", "4c", 0.1906, 0.4054, 0.3228], ["F", "2b", 0.5, 0.4028, 0.893]], "relaxed_in": "r²SCAN+rVV10", "starting_structure": "a calculated one from the Materials Project"}, "values": {"host_band_gap_eV": 7.27, "stable_charges": [1, 0, -1], "transition_levels": [{"charges": "+1/0", "above_valence_band_eV": 1.41, "below_conduction_band_eV": 5.86}, {"charges": "0/-1", "above_valence_band_eV": 2.13, "below_conduction_band_eV": 5.15}]}, "ground_state": {"method": "r²SCAN+rVV10", "program": "our DFT code", "energy_above_hull_meV_per_atom": 0, "magnetic_order": "none"}, "notes_on_the_results": {"notes": ["VASP then ran HSE06 on three of the defect's structures and on the perfect cell, with the atoms held. Those are the states that were stable in r²SCAN or might become so, and the hybrid hasn't tested any other charge. The valence-band top is the perfect cell's highest level, moved by r²SCAN's step from its k-point to the true top, and the gap of 7.3 eV is HSE06's by our DFT code.", "As the Fermi level rises through the gap, the defect's charge goes from +1 to 0, then −1. (+1/0) lies 1.41 eV above the valence-band top and 5.86 eV below the conduction-band bottom. (0/−1) lies 2.13 eV above the valence-band top and 5.15 eV below the conduction-band bottom.", "Counting from the valence-band top, the study from r²SCAN+rVV10's energies, in the same gap, has (+1/0) at 1.18 eV; (0/−1) at 2.19 eV.", "At a charge of −1, it has 3 H at 1.55 to 1.77 Å, and 3 H atoms have moved 0.6 to 0.8 Å off their sites. At a charge of 0, with one unpaired electron and 96% of the atoms' spin on one F and one O, it has 1 O at 2.02 Å and 2 H at 2.04 to 2.45 Å, and one O atom has moved 1.1 Å away from it. At a charge of +1, it has 1 O at 1.47 Å, and one O atom has moved 1.1 Å away from it.", "At a charge of +1, HSE06 leaves a force of 1.3 eV/Å, net of any in the perfect cell, on an atom, so that state might gain up to some tenths of an eV by relaxing.", "In the study in r²SCAN, the last hole at a charge of +1 is bound hardly more deeply, if at all, than one that traps itself in the perfect crystal, which gains 1.61 eV with its self-interaction avoided. So it may belong or pass to the host, and that charge may not be stable. HSE06 often makes so wide a gap too narrow, by a few tenths of an eV or, in the widest, by over 2 eV, so levels may lie further from one edge or both than is given, and one just inside the true gap may be missed."], "on_the_method": {"known_error": "This sort of defect wasn't checked systematically, but donors' levels deeper than 0.1 eV were 0.3 eV from measured ones on average, and anion vacancies' 0.5 eV."}}, "run_times": {"this_property": ["Our DFT code, r²SCAN single point, 2 runs (16 atoms): 8 s (48 k-points) and 15 s (210 k-points) on 4 vCPUs (AMD EPYC).", "Our DFT code, r²SCAN single point with band energies (16 atoms, 48 k-points, bands at 85 k-points): 7 s on 16 vCPUs (AMD EPYC).", "Our DFT code, r²SCAN single point with band energies, 2 runs (16 atoms, 48 k-points): 8 s (bands at 8 k-points) and 10 s (bands at 16 k-points) on 4 vCPUs (AMD EPYC).", "Our DFT code, HSE06 single point (16 atoms, 32 k-points): 20 s on 16 vCPUs (Intel Xeon).", "Our DFT code, r²SCAN single point with band energies (16 atoms, 108 k-points, bands at 4 k-points): 14 s on 4 vCPUs (Intel Xeon).", "Our DFT code, r²SCAN DFPT Γ-point phonons, permittivity and Born charges with their ground state (16 atoms, 48 k-points, further k-points of its own for the field's response): 39 s on 4 vCPUs (AMD EPYC 9R45).", "pydefect, finite-size charge corrections, 12 runs: 2 to 4 s each on 4 vCPUs, summing to 28 s.", "Its runs, timed or not, include those on the perfect crystal, and the semilocal search for the defect's structures."]}}